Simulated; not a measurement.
{"formula": "ScRuIrGa", "space_group": "Pmmm", "property": "Mössbauer parameters", "of": {"nucleus": "193Ir"}, "method": {"name": "r²SCAN", "program": "dft", "known_error": "These runs use's own PAW data, which differ from the ground state's."}, "notes": ["Spin–orbit coupling is left out, which can move the gradients at and beside Ir. In our tests it moved some heavy elements' by next to nothing, and Bi's in Bi₂Se₃ by over half.", "Where the asymmetry is near 1, the signs and Vzz's axis say little."], "values": {"sites": {"Ir": {"isomer_shift_mm_per_s": -0.02, "quadrupole_splitting_mm_per_s": 2.75, "Vzz_1e21_V_per_m2": 15.4, "asymmetry": 1.0}}}, "structure": {"cell": {"a": 3.178, "b": 4.302, "c": 4.344}, "sites": [["Sc", "1a", 0, 0, 0], ["Ru", "1f", 0.5, 0.5, 0], ["Ir", "1d", 0.5, 0, 0.5], ["Ga", "1g", 0, 0.5, 0.5]], "relaxed_in": "r²SCAN", "starting_structure": "a calculated one from the Alexandria database"}, "ground_state": {"method": "r²SCAN", "program": "dft", "energy_above_hull_meV_per_atom": 15, "magnetic_order": "none"}, "notes_on_the_results": {"notes": ["The parameters are for atoms at rest. Velocities are for the γ ray of 73 keV. The splitting has the sign of eQVzz, for the ground level's tabulated quadrupole moment Q of +751 mb (Stone, IAEA, INDC(NDS)-0833, 2021).", "At Ir the asymmetry is so near 1 that the quadrupole splitting and Vzz have no sign.", "By Löwdin's projections in the DFT code, Ir's d orbitals hold 8.12 electrons, and dxy + dx²−y² − (dxz + dyz)/2 − dz² is +0.05, with z along the axis of Vzz. These counts move charge from anions to cations, so they compare only between sites with like neighbours, and to about 0.03 electron. A positive imbalance makes Vzz more positive, but uneven p orbitals, which aren't counted, often outweigh it.", "The isomer shift is against Ir metal, from the density at the nucleus by a straight line that is fitted to the measured shifts of 7 sites. So few sites make the known error itself unsure, and five of them are complex ions, which we calculated in salts of our own choice."]}, "run_times": {"this_property": ["r²SCAN single point with electric field gradients (4 atoms, 16,200 k-points): 2.6 min on 4 vCPUs (Intel Xeon).", "r²SCAN single point with electric field gradients on a coarser k-mesh as a check (4 atoms, 6,552 k-points): 37 s on 4 vCPUs (Intel Xeon).", "r²SCAN single point (4 atoms, 3,388 k-points): 32 s on 4 vCPUs (AMD EPYC).", "Together these used 15 vCPU-minutes."]}}